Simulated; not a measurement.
{"formula": "Ca2RuGe2", "space_group": "C2/m", "property": "electric field gradients and quadrupole couplings", "method": {"name": "r²SCAN", "program": "dft", "known_error": "In our tests on 74 crystals, 83 quadrupole couplings of various elements lay typically 10% from the measured ones, and within 25% four times in five, though small ones can be far off."}, "notes": ["The gradients are for atoms at rest. Vzz is the tensor's principal value of largest size. A coupling is the size of eQVzz/h, for the isotope's tabulated quadrupole moment Q (Stone, IAEA, INDC(NDS)-0833, 2021). A site's number counts its element's sites in the structure's order."], "caution": "Some of these results are doubtful; see the notes after them.", "values": {"sites": {"Ca1": {"Vzz_1e21_V_per_m2": -1.61, "asymmetry": 0.18, "Vzz_axis": "towards a neighbouring Ge", "isotope": "43Ca", "quadrupole_coupling_size_MHz": 1.59, "highest_NQR_line_MHz": 0.34}, "Ca2": {"Vzz_1e21_V_per_m2": -1.16, "asymmetry": 0.68, "Vzz_axis": "towards a neighbouring Ge", "isotope": "43Ca", "quadrupole_coupling_size_MHz": 1.15, "highest_NQR_line_MHz": 0.233}, "Ru": {"Vzz_1e21_V_per_m2": -3.17, "asymmetry": 0.4, "isotope": "101Ru", "quadrupole_coupling_size_MHz": 35.3, "highest_NQR_line_MHz": 10.3}, "Ge1": {"Vzz_1e21_V_per_m2": 10.3, "asymmetry": 0.71, "isotope": "73Ge", "quadrupole_coupling_size_MHz": 48.7, "highest_NQR_line_MHz": 7.78}, "Ge2": {"Vzz_1e21_V_per_m2": 7.35, "asymmetry": 0.01, "isotope": "73Ge", "quadrupole_coupling_size_MHz": 34.9, "highest_NQR_line_MHz": 5.81}}}, "structure": {"cell": {"a": 10.951, "b": 4.363, "c": 10.472, "beta": 120.05}, "sites": [["Ca", "4i", 0.0076, 0, 0.1743], ["Ca", "4i", 0.1841, 0, 0.6043], ["Ru", "4i", 0.2754, 0, 0.1227], ["Ge", "4i", 0.3405, 0, 0.9309], ["Ge", "4i", 0.4979, 0, 0.3734]], "relaxed_in": "r²SCAN", "starting_structure": "a calculated one from the Open Quantum Materials Database"}, "ground_state": {"method": "r²SCAN", "program": "dft", "energy_above_hull_meV_per_atom": 36, "magnetic_order": "none"}, "notes_on_the_results": {"notes": ["At Ru, Ge1 and Ge2, a coarser mesh of k-points may change the gradient by up to a quarter, or by 0.04 × 10²¹ V/m² where it is small."]}, "run_times": {"this_property": ["r²SCAN single point with electric field gradients, 2 runs (10 atoms): 17 s (900 k-points) and 39 s (2,100 k-points) on 16 vCPUs (AMD EPYC)."]}}